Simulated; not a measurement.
{"formula": "Ba(N3)2", "space_group": "P2_1/m", "property": "the electronic and static permittivities, Born charges and optical vibrations at Γ", "method": {"name": "the dielectric response, starting from the crystal as relaxed in RPBE", "program": "our DFT code", "run_in": "RPBE", "as_run": ["Our DFT code calculated the response to a field and the vibrations at Γ by perturbation theory in RPBE, for the relaxed crystal."], "by_quantity": ["birefringence: RPBE, of the electrons alone, at long wavelengths; in size", "refractive index: RPBE, of the electrons alone, at long wavelengths"], "in_general": "Perturbation theory gives the electronic permittivity and, except in most magnets, the Born charges. Where it can't take the ground state's functional, another stands in. Harmonic vibrations give the ions' part. Against measurements, r²SCAN's electronic permittivity was typically 5% off (HSE06's 2%), at worst 31% high or 66% low, and the top frequency 3%. Across 120 crystals, r²SCAN's static permittivity was typically 4% off below 20, and 21% above. Our DFT code gives the electrons' response and force constants. A repeat uses VASP. Our own scripts take slopes where runs give only forces or Berry phases, impose symmetry and sum rules, find the modes, and apply Gonze and Lee's formulas."}, "notes": ["Our DFT code calculated the response to a field and the vibrations at Γ by perturbation theory in RPBE, for the relaxed crystal."], "structure": {"cell": {"a": 5.62, "b": 4.508, "c": 10.143, "beta": 98.63}, "sites": [["Ba", "2e", 0.1777, 0.25, 0.2238], ["N", "2e", 0.1387, 0.25, 0.8989], ["N", "2e", 0.3451, 0.25, 0.8841], ["N", "2e", 0.5505, 0.25, 0.8714], ["N", "2e", 0.719, 0.25, 0.3483], ["N", "2e", 0.7471, 0.25, 0.4665], ["N", "2e", 0.7745, 0.25, 0.5851]], "relaxed_in": "RPBE", "starting_structure": "a measured one from the Crystallography Open Database"}, "values": {"electronic_permittivity": 2.81, "static_permittivity": 10.2, "refractive_index": 1.676, "birefringence": 0.305, "lowest_optical_vibration_at_Γ_in_cm⁻¹": 41, "highest_vibration_at_Γ_without_the_longitudinal_shift_in_cm⁻¹": 2129, "highest_vibration_at_Γ_with_the_longitudinal_shift_in_cm⁻¹": 2163}, "notes_on_the_results": {"notes": ["Electronic permittivity ε∞, with the ions held: 2.28 along b, and from 2.86 to 3.29 in the plane of a and c, with a mean of 2.81. Well below the gap and above the vibrations, the mean gives a refractive index of 1.676, and the birefringence is 0.305.", "Born charges in e, as means over directions, with their range over an element's sites: Ba +2.88, N −1.46 to +1.22.", "Static permittivity, with the ions free and the cell held: 7.45 along b, and from 11.2 to 11.9 in the plane of a and c, with a mean of 10.2. Of the 7.38 that the ions add to the mean, 2.36 comes from the vibration at 87 cm⁻¹ (kinetic energy 69% N and 31% Ba), 1.68 from that at 110 cm⁻¹ (77% N and 23% Ba) and 1.39 from that at 78 cm⁻¹ (82% N and 18% Ba). The polar vibrations' mean frequency, weighted by what each adds and taken over inverse squares, is 93 cm⁻¹.", "Optical vibrations at Γ, without the longitudinal shift, run from 41 to 2129 cm⁻¹, and number 39. The lowest one's kinetic energy is 80% Ba and 20% N, and the highest one's 100% N. With the field that a long polar wave brings, the highest frequency in any direction is 2163 cm⁻¹."]}, "run_times": {"this_calculation": ["Our DFT code, RPBE DFPT Γ-point phonons, permittivity and Born charges with their ground state (14 atoms, 50 k-points, 72-point k-mesh for the field's response in a reduced basis): 94 s on 16 vCPUs (Intel Xeon)."]}}